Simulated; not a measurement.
{"series": "Guests put into the same voids of amorphous Ti₃₅Al₁₅N₅₀, in which only the guest changes", "guest": "B", "host": "amorphous Ti₃₅Al₁₅N₅₀", "what": "One extra B atom, put in turn into each cell's roomiest void and the roomiest that lies 4.5 Å or more from that, and the lowest way that was found out of the place in which it comes to rest. That can be the site of a host atom, which it has pushed away. These are single hops, often uphill or with neighbours moving too, and not a path across the film.", "method": "Plane-wave PAW DFT in our DFT code, in neutral cells at the host's own lattice, with a Gaussian smearing of 0.1 eV and no vibrational terms. r²SCAN relaxed the atoms to about 0.025 eV/Å, and ran climbing-image elastic bands to 0.06, at the one k-point (¼, ¼, ¼) and without the program's default test that a top has only one unstable direction. Its energies are single points with a search for lower electronic states, on a shifted 2×2×2 mesh, with a smooth cutoff centred on 510 eV, and are extrapolated to no smearing. PBEsol and RPBE have the same structures, scaled to the host's volume in that functional, with no relaxation or search of their own, so a very low barrier can come out negative. They start from r²SCAN's state, or for a foreign guest from V to Ni afresh, with a moment on it.", "search": "The learned potential PET-MAD-S 1.6 let the guest fall, up to six times, to any lower state that it found within 2 Å or behind a barrier under 0.3 eV. It then pulled it in up to 16 directions until it rested in a well 2 Å or more away, and relaxed up to six of those paths. r²SCAN ran up to four of the lowest. From r²SCAN's start, another learned potential then made bands to up to 32 points around the guest, and r²SCAN ran up to three of the lowest. Where r²SCAN met a lower start, both searches proposed again from there, for up to six rounds in all. r²SCAN's lowest band from the last start that moves the guest 1.8 Å or more is given, with any that ends in a well preferred.", "definitions": "The solution energy is the cell's with the guest, less the host's and that of an atom of the guest's element. Where the host relaxed to a lower state once the guest was taken out, that state is the reference (host_settled_by_eV). The barrier is the path's top over its start, and the top over the element is the sum of those two. Any settling of the glass along the path counts in its top and end. An element's reference is its crystal, relaxed in each functional: α-rhombohedral B. A rate is (kT/h) exp(−barrier/kT), with that prefactor assumed, for a guest that is already at the start. It ignores the hop back, and so is no rate of diffusion. Neighbours lie within 0.45 Å of the sum of the two covalent radii. Charges and volumes are Bader's, and are null where the program warned of unstable basins at or beside the guest, and for Be, whose charges proved erratic. Moments are Hirshfeld's, and in a host that is otherwise no magnet a small one on the cell alone may be an artefact. atoms_near lists those within 3.6 Å of the guest, by their x, y and z from it in Å. band is at the one k-point, and gives each image's distance of the guest from its start in Å, and its energy in eV. Of the other bands, an unfinished one was usually stopped as too high, so its top is no saddle, and one to no well ends under 0.05 eV below its top. band's_warnings are the program's own codes. estimated_change_at_a_relaxed_volume_eV comes from the pressures and the bulk modulus, and isn't included in any value.", "lab_check": "This missed its check. It rests on three loose measurements of Cu's activation energy, with a mark of 25% on average. The last probably includes the energy of solution, and our mean top over the element is 58% under it. We found no value that we could use for amorphous Ta–N, Ta–Si–N, Ti–Si–N, W–N or a carbide. In 32 scored cases in metallic glasses the same barrier was on average 53% off, and too low in all. So these single hops' barriers and rates shouldn't be taken for those of long-range diffusion. No solution energy was checked.", "known_errors": "Sites differ, so in nitrides and carbides a case's mean solution energy has a standard error of about 0.24 eV (34% of its typical size), and its mean barrier one of 0.23 eV (18%). In other hosts those are 0.16 eV (26%) and 0.18 eV (16%). A missed path leaves a barrier too high, and a missed site leaves a solution energy too high and usually its barrier too low. A settling of the glass that no run exposed counts as binding, and leaves a solution energy too low. The later rounds of the search lowered the first round's top by over 0.1 eV in 161 of 791 voids. In 5% of hops the motion across the top is chiefly the host's, so the barrier of the guest's own step may differ. In 15 cases, a search twice as hard from another seed moved 90 solution energies by a mean of 0.24 eV (31% of their mean size): 22 down and 14 up by over 0.1 eV, and at worst by 2.0. It moved 88 barriers by a mean of 0.29 eV (22% of their mean size): 22 down and 24 up by over 0.1 eV, and at worst by 2.5. It moved those 15 cases' mean barriers by a mean of 0.16 eV (12% of their mean size). Going from the one k-point to the mesh moved 1309 barriers of voids and vacancies by a mean of 0.05 eV (5% of their mean size), and a 3×3×3 mesh then moved 16 voids' barriers by a mean of 0.02 eV (1% of their mean size). VASP's r²SCAN, on the same structures, differed from 23 barriers by a mean of 0.005 eV (0.5% of their mean size). The test of a top's order left 13 voids' barriers unchanged, 12 of them in metallic glasses. Three more, in trial cells of nitrides, gave no comparison, as the repeat found a lower start. No larger cell was tried.", "the_host": {"cells": "3 periodic cells with no surface, chosen from four or five for a low energy and no strong Bragg peak, though so small a cell can be partly ordered or demixed. Learned potentials quenched them from the melt (NEP89, under 1 GPa, at about 400 K/ps; PET-MAD-S 1.6 at about 200 K/ps), with springs to keep hot anions from pairing. The learned PET-MAD-S 1.6 annealed each briefly and kept whichever of 430 or more local disturbances, swaps of unlike atoms among them, lowered it, and r²SCAN relaxed it to about zero stress. Such a glass can still settle further, and a deposited film can be more porous, less pure or crystalline.", "atoms_in_a_cell": {"Al": 18, "N": 60, "Ti": 42}, "in_r²SCAN_without_spin": {"density_g_cm3": 4.16, "one_cell's_rough_bulk_modulus_GPa": 170, "states_at_the_Fermi_level_per_eV_and_atom": 0.29, "mean_Bader_charges_e": {"Al": 2.34, "N": -1.94, "Ti": 1.77}}}, "over_the_voids": {"solution_energy_eV": {"count": 6, "mean": {"r²SCAN": 0.67, "PBEsol": 0.44, "RPBE": 0.63}, "r²SCAN's_range": [-0.48, 1.37], "r²SCAN's_standard_error": 0.31, "methods'_agreement_beyond_0.05_eV": {"on_each_member's_sign": {"agree": 6, "disagree": 0}, "on_each_pair's_order": {"agree": 11, "disagree": 2, "too_close_to_tell": 2}}}, "barrier_eV": {"count": 6, "mean": {"r²SCAN": 1.13, "PBEsol": 0.93, "RPBE": 1.03}, "r²SCAN's_range": [0.63, 2.0], "r²SCAN's_standard_error": 0.2, "methods'_agreement_beyond_0.05_eV": {"on_each_member's_sign": {"agree": 6, "disagree": 0}, "on_each_pair's_order": {"agree": 11, "disagree": 2, "too_close_to_tell": 2}}}, "top_over_the_element_eV": {"count": 6, "mean": {"r²SCAN": 1.81, "RPBE": 1.66}, "r²SCAN's_range": [1.05, 2.29], "r²SCAN's_standard_error": 0.19, "methods'_agreement_beyond_0.05_eV": {"on_each_member's_sign": {"agree": 6, "disagree": 0}, "on_each_pair's_order": {"agree": 11, "disagree": 1, "too_close_to_tell": 3}}}}, "voids": [{"cell": 1, "doubts": ["Some of these results are doubtful; see the notes after them."], "solution_energy_eV": {"r²SCAN": -0.48, "PBEsol": -0.51, "RPBE": -0.38}, "barrier_eV": {"r²SCAN": 2.0, "PBEsol": 1.42, "RPBE": 1.91}, "top_over_the_element_eV": {"r²SCAN": 1.52, "PBEsol": 0.92, "RPBE": 1.53}, "end_over_start_eV": {"r²SCAN": 0.91, "PBEsol": 0.43, "RPBE": 0.78}, "log10_of_the_hop's_rate_per_s": {"100 °C": {"r²SCAN": -14.1, "PBEsol": -6.3, "RPBE": -12.9, "spread": 7.8}, "400 °C": {"r²SCAN": -1.8, "PBEsol": 2.5, "RPBE": -1.2, "spread": 4.3}}, "host_settled_by_eV": {"r²SCAN": 0.6}, "in_r²SCAN": {"start's_distance_from_the_void_Å": 3.2, "at_the_start": {"neighbours": {"Al": {"count": 2, "shortest_Å": 2.4, "mean_Å": 2.45}, "N": {"count": 3, "shortest_Å": 1.47, "mean_Å": 1.47}, "Ti": {"count": 2, "shortest_Å": 2.72, "mean_Å": 2.8}}, "charge_e": 2.26, "volume_Å³": 1.8, "moment_μB": 0.0, "cell's_moment_μB": 0.4}, "host_atoms_displaced_over_1_Å_at_the_start": {"Al": 2, "Ti": 1}, "rise_in_the_cell's_pressure_on_insertion_GPa": 0.2, "estimated_change_at_a_relaxed_volume_eV": {"solution_energy": 0.01, "barrier": -0.05}, "at_the_top": {"neighbours": {"Al": {"count": 2, "shortest_Å": 2.32, "mean_Å": 2.33}, "N": {"count": 2, "shortest_Å": 1.45, "mean_Å": 1.47}, "Ti": {"count": 1, "shortest_Å": 2.83, "mean_Å": 2.83}}, "charge_e": 1.58, "volume_Å³": 6.1, "moment_μB": 0.2, "cell's_moment_μB": 0.4}, "moving_most_across_the_top": "the guest", "at_the_end": {"neighbours": {"Al": {"count": 2, "shortest_Å": 2.16, "mean_Å": 2.21}, "N": {"count": 3, "shortest_Å": 1.44, "mean_Å": 1.48}, "Ti": {"count": 1, "shortest_Å": 2.5, "mean_Å": 2.5}}, "charge_e": 2.23, "volume_Å³": 2.1, "moment_μB": 0.0, "cell's_moment_μB": 0.2}, "jump_Å": 2.44, "neighbours_left_behind": 5, "other_atoms_that_moved_over_1_Å": [], "band": [[0.0, 0.0], [0.1, 0.14], [0.3, 0.95], [0.7, 1.07], [0.8, 1.04], [0.7, 1.15], [1.0, 1.77], [1.2, 1.58], [1.5, 1.21], [2.0, 1.99], [2.4, 0.89]], "other_bands'_tops_eV": ["2.55", "2.24 (unfinished)", "2.48 (unfinished)", "3.05 (unfinished)", "3.17 (unfinished)"], "moved_with_spin": false, "rise_in_the_cell's_pressure_from_start_to_top_GPa": -0.92}, "notes_on_the_results": {"doubts": ["The host settled by 0.6 eV around this guest, so its cell is no longer quite the one that other guests met."]}}, {"cell": 1, "solution_energy_eV": {"r²SCAN": 0.45, "PBEsol": 0.06, "RPBE": 0.33}, "end_over_start_eV": {"PBEsol": 0.13, "RPBE": 0.29}, "log10_of_the_hop's_rate_per_s": {"100 °C": {"r²SCAN": -5.7, "PBEsol": -6.9, "RPBE": -5.2, "spread": 1.7}, "400 °C": {"r²SCAN": 2.8, "PBEsol": 2.2, "RPBE": 3.1, "spread": 0.9}}, "host_settled_by_eV": {"r²SCAN": 0.12}, "in_r²SCAN": {"start's_distance_from_the_void_Å": 0.7, "at_the_start": {"neighbours": {"N": {"count": 2, "shortest_Å": 1.34, "mean_Å": 1.35}, "Ti": {"count": 1, "shortest_Å": 2.67, "mean_Å": 2.67}}, "charge_e": 2.13, "volume_Å³": 3.1, "moment_μB": 0.0, "cell's_moment_μB": 0.7, "atoms_near": "N 0.80 -0.07 1.06; N -0.78 0.33 -1.07; Al -0.92 2.32 -0.42; Al 0.45 1.57 2.02; Ti 2.40 -0.72 -0.92; N -1.32 1.88 1.51; Al -2.55 -0.56 -1.22; N -1.82 -2.18 -0.59; Al 0.02 0.37 -2.92; Al -1.50 -2.29 1.33; N 3.06 0.88 0.00; N 1.91 0.16 -2.63; N 2.31 -2.31 0.23; Ti 0.46 -1.22 3.02; N 0.55 2.96 -1.49; N -1.71 -1.08 2.70"}, "host_atoms_displaced_over_1_Å_at_the_start": {}, "rise_in_the_cell's_pressure_on_insertion_GPa": 0.73, "estimated_change_at_a_relaxed_volume_eV": {"solution_energy": -0.01, "barrier": -0.02}, "at_the_top": {"neighbours": {"Al": {"count": 1, "shortest_Å": 2.14, "mean_Å": 2.14}, "N": {"count": 1, "shortest_Å": 1.36, "mean_Å": 1.36}, "Ti": {"count": 2, "shortest_Å": 2.66, "mean_Å": 2.68}}, "charge_e": 0.61, "volume_Å³": 9.7, "moment_μB": 0.0, "atoms_near": "N 1.00 0.62 0.69; Al -1.36 -1.52 0.65; N -0.84 0.88 -1.77; Ti 0.45 -0.60 2.55; Ti 2.32 -0.10 -1.36; Al 0.47 2.20 1.55; N 2.30 -1.72 -0.23; N -1.70 -0.52 2.26; N -1.98 -1.65 -1.29; N 0.11 -2.38 1.64; Al -0.89 2.57 -1.04; N -1.29 2.45 0.94; Al -2.55 0.04 -1.81; Al -1.82 1.32 2.47; Ti 3.12 0.49 1.31; N 3.06 1.49 -0.50; Al 0.04 0.71 -3.39; N 0.04 1.49 3.25"}, "moving_most_across_the_top": "N, 2.2 Å from the guest", "at_the_end": {"neighbours": {"N": {"count": 3, "shortest_Å": 1.45, "mean_Å": 1.48}, "Ti": {"count": 4, "shortest_Å": 2.33, "mean_Å": 2.49}}, "charge_e": 2.17, "volume_Å³": 2.2, "moment_μB": 0.0, "cell's_moment_μB": 1.0}, "jump_Å": 2.21, "neighbours_left_behind": 1, "other_atoms_that_moved_over_1_Å": ["N 1.1"], "band": [[0.0, 0.0], [0.3, 0.65], [0.8, 1.43], [1.0, 1.17], [0.9, 1.08], [1.4, 1.23], [1.8, 0.98], [2.1, 0.85], [2.2, 0.4], [2.2, 0.37], [2.2, 0.36]], "other_bands'_tops_eV": ["1.43", "1.46", "0.79 (to no well)", "0.79 (to no well)", "1.59 (unfinished)"], "moved_with_spin": false, "rise_in_the_cell's_pressure_from_start_to_top_GPa": 0.34}}, {"cell": 2, "solution_energy_eV": {"r²SCAN": 1.15, "PBEsol": 0.94, "RPBE": 1.11}, "barrier_eV": {"r²SCAN": 1.13, "PBEsol": 0.78, "RPBE": 0.98}, "top_over_the_element_eV": {"r²SCAN": 2.29, "PBEsol": 1.73, "RPBE": 2.09}, "end_over_start_eV": {"r²SCAN": 0.16, "PBEsol": -0.09, "RPBE": -0.04}, "log10_of_the_hop's_rate_per_s": {"100 °C": {"r²SCAN": -2.4, "PBEsol": 2.3, "RPBE": -0.4, "spread": 4.7}, "400 °C": {"r²SCAN": 4.7, "PBEsol": 7.3, "RPBE": 5.8, "spread": 2.6}}, "in_r²SCAN": {"start's_distance_from_the_void_Å": 1.4, "at_the_start": {"neighbours": {"Al": {"count": 1, "shortest_Å": 2.21, "mean_Å": 2.21}, "N": {"count": 2, "shortest_Å": 1.48, "mean_Å": 1.54}, "Ti": {"count": 4, "shortest_Å": 2.21, "mean_Å": 2.3}}, "charge_e": 0.7, "volume_Å³": 7.7, "moment_μB": 0.0}, "host_atoms_displaced_over_1_Å_at_the_start": {}, "rise_in_the_cell's_pressure_on_insertion_GPa": 0.52, "estimated_change_at_a_relaxed_volume_eV": {"solution_energy": -0.01, "barrier": 0.0}, "at_the_top": {"neighbours": {"Al": {"count": 1, "shortest_Å": 2.36, "mean_Å": 2.36}, "N": {"count": 2, "shortest_Å": 1.47, "mean_Å": 1.48}, "Ti": {"count": 4, "shortest_Å": 2.13, "mean_Å": 2.48}}, "charge_e": 1.45, "volume_Å³": 4.4, "moment_μB": 0.0, "cell's_moment_μB": 1.4}, "moving_most_across_the_top": "the guest", "at_the_end": {"neighbours": {"N": {"count": 3, "shortest_Å": 1.54, "mean_Å": 1.57}, "Ti": {"count": 4, "shortest_Å": 2.31, "mean_Å": 2.45}}, "charge_e": 1.58, "volume_Å³": 4.0, "moment_μB": 0.0, "cell's_moment_μB": 0.4}, "jump_Å": 2.13, "neighbours_left_behind": 4, "other_atoms_that_moved_over_1_Å": [], "band": [[0.0, 0.0], [0.2, 0.22], [0.4, 0.32], [0.8, 0.26], [1.0, 0.34], [1.5, 1.11], [2.0, 0.41], [2.1, 0.26], [2.1, 0.19]], "other_bands'_tops_eV": ["1.11", "1.54", "1.65", "1.64 (unfinished)", "1.64 (unfinished)"], "moved_with_spin": false, "rise_in_the_cell's_pressure_from_start_to_top_GPa": 0.0}}, {"cell": 2, "solution_energy_eV": {"r²SCAN": 1.37, "PBEsol": 0.84, "RPBE": 1.16}, "barrier_eV": {"r²SCAN": 0.63, "PBEsol": 0.69, "RPBE": 0.53}, "top_over_the_element_eV": {"r²SCAN": 2.0, "PBEsol": 1.53, "RPBE": 1.69}, "end_over_start_eV": {"RPBE": 0.18}, "log10_of_the_hop's_rate_per_s": {"100 °C": {"r²SCAN": 4.4, "PBEsol": 3.6, "RPBE": 5.7, "spread": 2.1}, "400 °C": {"r²SCAN": 8.5, "PBEsol": 8.0, "RPBE": 9.2, "spread": 1.2}}, "in_r²SCAN": {"start's_distance_from_the_void_Å": 1.8, "at_the_start": {"neighbours": {"Al": {"count": 1, "shortest_Å": 2.27, "mean_Å": 2.27}, "N": {"count": 3, "shortest_Å": 1.44, "mean_Å": 1.47}, "Ti": {"count": 2, "shortest_Å": 2.37, "mean_Å": 2.41}}, "charge_e": 2.21, "volume_Å³": 1.9, "moment_μB": 0.0, "cell's_moment_μB": 0.5}, "host_atoms_displaced_over_1_Å_at_the_start": {}, "rise_in_the_cell's_pressure_on_insertion_GPa": 0.45, "estimated_change_at_a_relaxed_volume_eV": {"solution_energy": -0.01, "barrier": -0.03}, "at_the_top": {"neighbours": {"N": {"count": 2, "shortest_Å": 1.39, "mean_Å": 1.42}, "Ti": {"count": 3, "shortest_Å": 2.16, "mean_Å": 2.26}}, "charge_e": 1.48, "volume_Å³": 3.9, "moment_μB": 0.0, "cell's_moment_μB": 0.9}, "moving_most_across_the_top": "the guest", "at_the_end": {"neighbours": {"Al": {"count": 1, "shortest_Å": 2.26, "mean_Å": 2.26}, "N": {"count": 3, "shortest_Å": 1.46, "mean_Å": 1.5}, "Ti": {"count": 3, "shortest_Å": 2.21, "mean_Å": 2.25}}, "charge_e": 1.83, "volume_Å³": 2.6, "moment_μB": 0.0, "cell's_moment_μB": 0.8}, "jump_Å": 2.33, "neighbours_left_behind": 4, "other_atoms_that_moved_over_1_Å": [], "band": [[0.0, 0.0], [0.0, 0.01], [0.1, -0.05], [0.5, 0.36], [1.0, 0.18], [1.2, 0.16], [1.6, 0.54], [1.9, 0.6], [2.2, 0.35], [2.3, 0.26]], "band's_warnings": ["neb_end_point"], "other_bands'_tops_eV": ["0.60", "0.88 (unfinished)", "1.43 (unfinished)", "1.43 (unfinished)", "1.53 (unfinished)"], "moved_with_spin": false, "rise_in_the_cell's_pressure_from_start_to_top_GPa": 0.73}}, {"cell": 3, "solution_energy_eV": {"r²SCAN": 1.37, "PBEsol": 0.99, "RPBE": 1.14}, "barrier_eV": {"r²SCAN": 0.78, "PBEsol": 0.59, "RPBE": 0.8}, "top_over_the_element_eV": {"r²SCAN": 2.15, "PBEsol": 1.58, "RPBE": 1.94}, "end_over_start_eV": {"r²SCAN": 0.0, "PBEsol": -0.49, "RPBE": 0.06}, "log10_of_the_hop's_rate_per_s": {"100 °C": {"r²SCAN": 2.3, "PBEsol": 4.9, "RPBE": 2.1, "spread": 2.8}, "400 °C": {"r²SCAN": 7.3, "PBEsol": 8.7, "RPBE": 7.2, "spread": 1.5}}, "in_r²SCAN": {"start's_distance_from_the_void_Å": 3.9, "at_the_start": {"neighbours": {"Al": {"count": 1, "shortest_Å": 2.26, "mean_Å": 2.26}, "N": {"count": 1, "shortest_Å": 1.42, "mean_Å": 1.42}, "Ti": {"count": 4, "shortest_Å": 2.14, "mean_Å": 2.3}}, "charge_e": -0.4, "volume_Å³": 11.5, "moment_μB": 0.0, "cell's_moment_μB": 1.6, "atoms_near": "N 0.72 -1.22 -0.14; Ti 1.90 0.37 -0.91; Ti -1.87 0.49 1.05; Al -1.04 1.64 -1.16; Ti -0.91 -2.23 0.15; Ti 0.91 -0.94 2.06; N -0.75 2.47 0.60; N -0.81 0.04 2.69; Ti 0.64 1.81 2.16; N -2.74 0.81 -0.90; N -0.77 0.29 -2.93; N -2.50 -1.40 1.09; Ti -2.24 -0.54 -2.20; Ti 1.82 -2.82 -0.02; N 2.14 2.39 -1.04; N 1.96 0.06 -2.78; N -1.45 -2.54 -1.79; Al 0.88 3.32 0.00"}, "host_atoms_displaced_over_1_Å_at_the_start": {"Ti": 1}, "rise_in_the_cell's_pressure_on_insertion_GPa": 0.2, "estimated_change_at_a_relaxed_volume_eV": {"solution_energy": 0.0, "barrier": 0.0}, "at_the_top": {"neighbours": {"Al": {"count": 1, "shortest_Å": 2.19, "mean_Å": 2.19}, "N": {"count": 2, "shortest_Å": 1.42, "mean_Å": 1.68}, "Ti": {"count": 4, "shortest_Å": 2.23, "mean_Å": 2.31}}, "charge_e": 0.09, "volume_Å³": 8.6, "moment_μB": 0.0, "cell's_moment_μB": 0.6, "atoms_near": "N 1.00 -0.90 0.43; N -0.26 0.34 -1.90; Al -0.83 1.96 -0.52; Ti 1.97 0.67 -0.78; Ti -0.61 -2.07 0.70; Ti -1.51 0.68 1.57; Ti -1.93 -0.42 -1.44; N -2.50 1.10 -0.26; N -0.31 2.64 1.20; N -1.12 -2.41 -1.20; N -2.17 -1.23 1.63; Ti 1.30 -0.77 2.67; N -0.36 0.27 3.14; Ti 2.14 -2.56 0.53; N 1.99 1.31 -2.66; Ti 1.12 -0.36 -3.39"}, "moving_most_across_the_top": "the guest", "at_the_end": {"neighbours": {"Al": {"count": 1, "shortest_Å": 2.48, "mean_Å": 2.48}, "N": {"count": 3, "shortest_Å": 1.54, "mean_Å": 1.56}, "Ti": {"count": 4, "shortest_Å": 2.4, "mean_Å": 2.47}}, "charge_e": 1.57, "volume_Å³": 4.4, "moment_μB": 0.0, "cell's_moment_μB": 0.1}, "jump_Å": 2.09, "neighbours_left_behind": 3, "other_atoms_that_moved_over_1_Å": ["N 1.0"], "band": [[0.0, 0.0], [0.0, 0.07], [0.0, 0.1], [0.3, 0.36], [0.7, 0.76], [1.0, 0.65], [1.1, 0.68], [1.4, 0.63], [1.8, 0.41], [2.1, -0.02]], "other_bands'_tops_eV": ["1.39", "1.27 (unfinished)", "1.31 (unfinished)", "1.33 (unfinished)", "1.42 (unfinished)", "1.61 (unfinished)"], "moved_with_spin": false, "rise_in_the_cell's_pressure_from_start_to_top_GPa": -0.34}}, {"cell": 3, "took_the_site_of_a_host_atom": "N", "solution_energy_eV": {"r²SCAN": 0.18, "PBEsol": 0.33, "RPBE": 0.42}, "barrier_eV": {"r²SCAN": 0.87, "PBEsol": 0.65, "RPBE": 0.64}, "top_over_the_element_eV": {"r²SCAN": 1.05, "PBEsol": 0.98, "RPBE": 1.06}, "end_over_start_eV": {"r²SCAN": -0.37, "PBEsol": -0.59, "RPBE": -0.45}, "log10_of_the_hop's_rate_per_s": {"100 °C": {"r²SCAN": 1.2, "PBEsol": 4.1, "RPBE": 4.3, "spread": 3.1}, "400 °C": {"r²SCAN": 6.6, "PBEsol": 8.3, "RPBE": 8.4, "spread": 1.8}}, "host_settled_by_eV": {"r²SCAN": 0.12}, "in_r²SCAN": {"start's_distance_from_the_void_Å": 4.2, "at_the_start": {"neighbours": {"Al": {"count": 1, "shortest_Å": 2.48, "mean_Å": 2.48}, "Ti": {"count": 5, "shortest_Å": 2.16, "mean_Å": 2.26}}, "charge_e": -1.77, "volume_Å³": 17.8, "moment_μB": 0.0, "cell's_moment_μB": 0.9}, "host_atoms_displaced_over_1_Å_at_the_start": {"Al": 1, "N": 1, "Ti": 2}, "rise_in_the_cell's_pressure_on_insertion_GPa": -0.09, "estimated_change_at_a_relaxed_volume_eV": {"solution_energy": 0.0, "barrier": -0.03}, "at_the_top": {"neighbours": {"Al": {"count": 1, "shortest_Å": 2.01, "mean_Å": 2.01}, "Ti": {"count": 4, "shortest_Å": 2.11, "mean_Å": 2.18}}, "charge_e": -1.95, "volume_Å³": 17.8, "moment_μB": 0.0, "cell's_moment_μB": 0.9}, "moving_most_across_the_top": "the guest", "at_the_end": {"neighbours": {"Al": {"count": 1, "shortest_Å": 2.2, "mean_Å": 2.2}, "Ti": {"count": 7, "shortest_Å": 2.23, "mean_Å": 2.43}}, "charge_e": -1.96, "volume_Å³": 16.3, "moment_μB": 0.0, "cell's_moment_μB": 1.9}, "jump_Å": 2.62, "neighbours_left_behind": 2, "other_atoms_that_moved_over_1_Å": [], "band": [[0.0, 0.0], [0.3, 0.26], [1.0, 0.71], [1.8, 0.87], [2.3, 0.62], [2.6, -0.24], [2.6, -0.31], [2.6, -0.35]], "other_bands'_tops_eV": ["0.87", "0.87", "1.36", "1.25 (unfinished)", "1.28 (unfinished)"], "moved_with_spin": false, "rise_in_the_cell's_pressure_from_start_to_top_GPa": 0.77}}], "run_times": ["a search for paths on the learned potential PET-MAD-S 1.6 (121 atoms): 6,157 s on 16 vCPUs (AMD EPYC).", "r²SCAN relaxations and elastic bands in our DFT code, for a guest in a void, 17 runs (121 atoms): 40 to 114 s each on one H100.", "searches for saddles and their ends with a learned potential, and not DFT, 9 runs (121 atoms): 115 to 264 s each on one shared H100.", "searches for lower electronic states, and single points in r²SCAN, PBEsol and RPBE, in our DFT code, 10 runs (120 to 121 atoms): 34 to 179 s each on one H100.", "a search for paths on the learned potential PET-MAD-S 1.6, 2 runs (121 atoms): 2,120 to 2,502 s each on 4 vCPUs (AMD EPYC).", "r²SCAN relaxation of an element's crystal in our DFT code (12 atoms): 8 s on 8 vCPUs (AMD EPYC).", "PBEsol relaxation of an element's crystal in our DFT code (12 atoms): 7 s on 8 vCPUs (AMD EPYC).", "RPBE relaxation of an element's crystal in our DFT code (12 atoms): 7 s on 8 vCPUs (AMD EPYC).", "searches for lower electronic states, and single points in r²SCAN, PBEsol and RPBE, in our DFT code, 2 runs (120 atoms): 34 to 71 s each on one H200."]}